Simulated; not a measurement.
{"formula": "AgGaSiSe4", "space_group": "I-4", "property": "point defect", "of": {"defect": "Se vacancy"}, "method": {"name": "HSE06 supercell at one k-point, with the atoms held where r²SCAN+rVV10 left them after a search in PBEsol, and corrected for its size", "program": "VASP 6.6.1, with our DFT code for the band gap and the permittivities, and pydefect 0.10.1 for the correction", "known_error": "Seven anion vacancies' levels were 0.5 eV from measured ones on average."}, "notes": ["Charges from +2 to −2 were calculated, in a supercell of 56 atoms whose images lie 11.5 Å apart. There, at one mean-value k-point, away from Γ, VASP relaxed 14 defect structures with PBEsol, and then, with r²SCAN+rVV10, the best at each charge that the defect held. A relaxation stops, often at its first step in the second functional, once it is predicted to gain under 4 meV more in the first or 8 meV in the second, and that gain is counted. One that runs out of steps may have up to 50 meV left. The size correction (after Kumagai and Oba) uses a static permittivity of 9.3 to 10.0 by axis.", "Only the nearest neighbours are listed, so longer bonds may be left out.", "The remaining notes are on the crystal's structure and ground state.", "r²SCAN+rVV10 puts Cu's and Ag's filled d levels too high, so such a compound's gap is typically 0.6 to 1.1 eV too narrow, and can close."], "caution": "Some of these results are doubtful; see the notes after them.", "structure": {"cell": {"a": 5.749, "c": 10.253}, "sites": [["Ag", "2a", 0, 0, 0], ["Ga", "2c", 0, 0.5, 0.25], ["Si", "2b", 0, 0, 0.5], ["Se", "8g", 0.2146, 0.2336, 0.6346]], "relaxed_in": "r²SCAN+rVV10", "starting_structure": "a guess, made by putting other elements into a structure that a learned potential had relaxed, and scaling its cell"}, "values": {"host_band_gap_eV": 2.64, "stable_charges": [2, 0, -1, -2], "transition_levels": [{"charges": "+2/0", "above_valence_band_eV": 0.57, "below_conduction_band_eV": 2.07}, {"charges": "0/-1", "above_valence_band_eV": 1.52, "below_conduction_band_eV": 1.12}, {"charges": "-1/-2", "above_valence_band_eV": 2.0, "below_conduction_band_eV": 0.64}]}, "ground_state": {"method": "r²SCAN+rVV10", "program": "our DFT code", "energy_above_hull_meV_per_atom": 0, "magnetic_order": "none"}, "notes_on_the_results": {"notes": ["VASP then ran HSE06 on five of the defect's structures and on the perfect cell, with the atoms held. Those are the states that were stable in r²SCAN or might become so, and the hybrid hasn't tested any other charge. The valence-band top is the perfect cell's highest level, moved by r²SCAN's step from its k-point to the true top, and the gap of 2.6 eV is HSE06's by our DFT code.", "As the Fermi level rises through the gap, the defect's charge goes from +2 to 0, then −1, then −2. (+2/0) lies 0.57 eV above the valence-band top and 2.07 eV below the conduction-band bottom. It takes more than one electron at once (negative U), and there the charge +1 lies 0.54 eV higher. (0/−1) lies 1.52 eV above the valence-band top and 1.12 eV below the conduction-band bottom. (−1/−2) lies 2.00 eV above the valence-band top and 0.64 eV below the conduction-band bottom.", "Counting from the valence-band top, the study from r²SCAN+rVV10's energies, in the same gap, has (+2/0) at 0.41 eV; (0/−1) at 1.49 eV; (−1/−2) at 1.99 eV.", "At a charge of +2, one Ga atom nearby moves 1.0 Å away from the site, and then has 3 Se at 2.37 Å and 1 Ag at 2.73 Å. At a charge of 0, one Ag atom nearby moves 1.6 Å towards the site, and then has 1 Si at 2.50 Å, 1 Ga at 2.63 Å and 2 Se at 2.84 to 3.03 Å. At a charge of −1, with one unpaired electron and 65% of the atoms' spin on one Ga, one Si, one Ag and one Se, one Ag atom nearby moves 1.6 Å towards the site, and then has 1 Si at 2.48 Å, 1 Ga at 2.58 Å and 1 Se at 2.80 Å. At a charge of −2, one Ag atom nearby moves 1.6 Å towards the site, and then has 1 Si at 2.45 Å, 1 Ga at 2.55 Å and 1 Se at 2.78 Å.", "HSE06 often makes so wide a gap too narrow, by a few tenths of an eV or, in the widest, by over 2 eV, so levels may lie further from one edge or both than is given, and one just inside the true gap may be missed."]}, "run_times": {"this_property": ["Our DFT code, r²SCAN single point, 2 runs (7 atoms): 9 s (4×4×4 k-mesh) and 13 s (245 k-points) on 4 vCPUs (AMD EPYC).", "Our DFT code, r²SCAN single point with band energies, 2 runs (7 atoms, 4×4×4 k-mesh): 8 s (bands at 13 k-points) and 14 s (bands at 63 k-points) on 4 vCPUs (AMD EPYC).", "Our DFT code, HSE06 single point with band energies (7 atoms, 4×4×4 k-mesh, bands at 3 k-points): 2.2 min on 16 vCPUs (Intel Xeon).", "Our DFT code, r²SCAN single point with band energies (7 atoms, 5×5×5 k-mesh, bands at 4 k-points): 14 s on 4 vCPUs (Intel Xeon).", "Our DFT code, r²SCAN DFPT Γ-point phonons, permittivity and Born charges with their ground state (7 atoms, 5×5×5 k-mesh, further k-points of its own for the field's response): 51 s on 16 vCPUs (Intel Xeon).", "pydefect, finite-size charge corrections, 19 runs: 2 to 3 s each on 4 vCPUs (AMD EPYC), summing to 48 s.", "Its runs, timed or not, include those on the perfect crystal, and the semilocal search for the defect's structures."]}}